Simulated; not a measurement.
{"material": "YZn₃ on 4H-SiC(000-1)", "family": "contacts to silicon carbide", "design": {"semiconductor": "4H-SiC", "face": "(000-1)", "contact": "YZn3"}, "name": "YZn₃ on 4H-SiC(000-1)", "semiconductor": "4H-SiC", "semiconductor_face": "(000-1)", "contact": "YZn3", "contact_structure": "relaxed from COD 2106397", "contact_space_group": "Pnma", "spin": "none, so any magnetic order is left out", "terminating_element": null, "segregated_element": null, "method": "Periodic cells of alternating semiconductor and contact, each with two interfaces and its own orientation of the contact, which takes the strain. The learned potential PET-MAD chose each cell's endings and arrangement. Our DFT code then relaxed all but the semiconductor's middle in r²SCAN (PAW, 480 eV). A barrier joins r²SCAN's Fermi level to the bulk's HSE06 band edges through the electrostatic potential in that middle, with spin–orbit coupling in the valence edge. It is the named face's, and the interface energy is the mean of that face's and the opposite one's. The interface energy is against the bulk semiconductor and the strained contact, whose strain energy is the learned potential's, at the chemical potentials given, which are in the middle of any range that is left free, and against the pure element for any added atoms. That with no reservoir has each cell at the potentials that favour it least, of those that the two crystals allow. A relaxation has settled once its forces are under 0.12 eV/Å and the next step promises under 0.03 eV, or once they are under 0.35 eV/Å and two steps have gained under 0.03 eV.", "check_against_measurements": {"summary": "This method failed its comparison with measurements on such contacts. Against 8 published barriers of cleanly laid or reacted contacts on bare 6H-SiC, it was 0.39 eV off (root mean square), and 0.18 eV too high on average. Seven more, on oxygen-covered 3C-SiC, were 0.71 eV too low. Over all 15, the difference between two contacts was 0.51 eV off, which is worse than the 0.41 eV of predicting none, and had the right sign in only 12 of 23 pairs that differ by 0.2 eV or more. Most compounds, and interface energies, are unchecked. The calculated gaps are 0.11 to 0.14 eV under the measured ones in Hara's thesis (Kyoto University). So these values are this method's, and aren't known to be a real contact's.", "properties": {}}, "notes": ["with one cell, the barrier is that of the arrangement found, and another search could give a different one", "on this polar face the barrier is rough, as the potential's slope in the semiconductor's middle is followed in a straight line to the face", "every interface is clean and at 0 K; the search lets the outer 3 to 4 Å of each crystal mix, which for a reactive metal can take up most or all of the contact, as that may be only 11 Å thick", "the search is short and can miss the lowest arrangement, and the barriers have no image lowering or band bending", "the k-mesh is shifted to leave out the zone's centre, so states at a band's very edge aren't sampled; a negative barrier means that the Fermi level lies in the band, and its size is rough", "VASP supplied the band edges' small steps from the k-mesh to the true extrema, and the spin–orbit shift", "the search could add or remove outer atoms, so the element that meets the contact needn't be the one that usually ends this face"], "electron_barrier_eV": 2.04, "hole_barrier_eV": 1.09, "hse06_band_gap_eV": 3.14, "interface_energy_J_per_m2": 1.41, "interface_energy_with_no_reservoir_J_per_m2": 1.8, "values_are": "means over the cells", "cells_without_a_result": 0, "barrier_standard_error_eV": 0.27, "barrier_standard_error_is": "from the 0.27 eV by which such a contact's cells usually scatter", "chemical_potentials_against_the_elements_eV": {"Si": -0.36, "C": -0.36, "Y": -0.83, "Zn": -0.28}, "cells": [{"contact_face": "(001)", "contact_strains_percent": [6.2, -6.4], "area_angstrom2": 57.4, "formula": "C63Si64Y12Zn27", "electron_barrier_eV": 2.04, "hole_barrier_eV": 1.09, "interface_energy_J_per_m2": 1.41, "rough_electron_barrier_at_the_opposite_face_eV": 1.21, "k_mesh": [4, 4, 1], "largest_force_eV_per_angstrom": 0.107, "relaxation_settled": true, "thickest_mixed_layer_angstrom": 0.4, "contact_atoms": 39, "contact_atoms_over_3.6_angstrom_from_the_semiconductors": 27, "structure_from_the_learned_potential": {"lattice_angstrom": [[6.152, 5.327, 0.0], [-7.689, 2.664, 0.0], [4.186, 2.073, 36.312]], "species": ["Zn", "Zn", "Zn", "Zn", "Y", "Y", "Y", "Y", "Si", "Zn", "Zn", "Zn", "Si", "Si", "Si", "Si", "Si", "Si", "Si", "C", "C", "C", "C", "C", "C", "C", "Si", "Si", "Si", "Si", "Si", "Si", "Si", "C", "C", "C", "C", "C", "C", "C", "Si", "Si", "Si", "Si", "Si", "Si", "Si", "C", "C", "C", "C", "C", "C", "C", "Si", "Si", "Si", "Si", "Si", "Si", "Si", "C", "C", "C", "C", "C", "C", "C", "Si", "Si", "Si", "Si", "Si", "Si", "Si", "C", "C", "C", "C", "C", "C", "C", "Si", "Si", "Si", "Si", "Si", "Si", "Si", "C", "C", "C", "C", "C", "C", "C", "Si", "Si", "Si", "Si", "Si", "Si", "Si", "C", "C", "C", "C", "C", "C", "C", "Si", "Si", "Si", "Si", "Si", "Si", "Si", "C", "C", "C", "C", "C", "C", "C", "Si", "Si", "Si", "Si", "Si", "Si", "Si", "C", "C", "C", "C", "C", "C", "C", "Y", "Y", "Y", "Y", "Zn", "Zn", "Zn", "Zn", "Zn", "Zn", "Zn", "Zn", "Zn", "Zn", "Zn", "Zn", "Y", "Y", "Y", "Y", "Zn", "Zn", "Zn", "Zn", "Zn", "Zn", "Zn", "Zn"], "cartesian_positions_angstrom": [[0.788, 1.677, -15.156], [-1.64, 7.139, -15.118], [2.212, 5.848, -15.056], [-3.07, 3.001, -15.006], [-0.431, 4.431, -14.267], [3.488, 3.073, -14.305], [-5.643, 2.51, -12.971], [-1.547, 1.071, -12.82], [1.093, 2.584, -12.779], [1.928, 5.015, -12.626], [-1.922, 6.285, -12.423], [-2.859, 3.678, -12.382], [1.503, 2.63, -10.443], [0.021, 5.365, -10.464], [-1.522, 7.934, -10.428], [3.027, 5.299, -10.426], [-1.557, 2.741, -10.4], [-3.082, 5.329, -10.343], [-4.52, 2.686, -10.324], [-1.538, 0.893, -9.884], [-6.14, 3.524, -9.806], [0.005, 3.584, -9.802], [3.045, 3.528, -9.794], [1.544, 6.23, -9.736], [-1.531, 6.202, -9.724], [-3.052, 3.588, -9.652], [-1.541, 0.893, -7.92], [0.001, 3.569, -7.891], [-6.148, 3.544, -7.887], [3.064, 3.546, -7.883], [1.535, 6.219, -7.857], [-1.531, 6.211, -7.848], [-3.067, 3.566, -7.803], [-0.004, 1.779, -7.296], [4.607, 4.446, -7.281], [1.537, 4.439, -7.257], [-3.069, 1.771, -7.257], [-4.626, 4.443, -7.243], [0.0, 7.109, -7.244], [-1.524, 4.445, -7.224], [-0.003, 1.776, -5.37], [1.538, 4.44, -5.355], [-4.62, 4.444, -5.346], [4.611, 4.445, -5.364], [-3.071, 1.771, -5.353], [-1.531, 4.442, -5.338], [0.001, 7.108, -5.348], [-6.156, 3.556, -4.725], [3.077, 3.556, -4.725], [-3.077, 3.551, -4.725], [-1.54, 6.22, -4.724], [-1.535, 0.888, -4.728], [0.004, 3.548, -4.724], [1.539, 6.216, -4.724], [-6.152, 3.552, -2.832], [3.076, 3.552, -2.832], [-3.076, 3.552, -2.832], [-1.538, 6.215, -2.832], [-1.538, 0.888, -2.832], [0.0, 3.552, -2.832], [1.538, 6.215, -2.832], [-4.614, 2.664, -2.209], [-3.076, 5.327, -2.209], [-1.538, 2.664, -2.209], [0.0, 5.327, -2.209], [0.0, 0.0, -2.209], [1.538, 2.664, -2.209], [3.076, 5.327, -2.209], [-4.614, 2.664, -0.315], [-3.076, 5.327, -0.315], [-1.538, 2.664, -0.315], [0.0, 5.327, -0.315], [0.0, 0.0, -0.315], [1.538, 2.664, -0.315], [3.076, 5.327, -0.315], [-6.152, 3.552, 0.315], [3.076, 3.552, 0.315], [-3.076, 3.552, 0.315], [-1.538, 6.215, 0.315], [-1.538, 0.888, 0.315], [0.0, 3.552, 0.315], [1.538, 6.215, 0.315], [-6.152, 3.552, 2.203], [3.076, 3.552, 2.203], [-3.076, 3.552, 2.203], [-1.538, 6.215, 2.203], [-1.538, 0.888, 2.203], [0.0, 3.552, 2.203], [1.538, 6.215, 2.203], [0.0, 1.776, 2.826], [1.538, 4.44, 2.826], [-4.614, 4.44, 2.826], [4.614, 4.44, 2.826], [-3.076, 1.776, 2.826], [-1.538, 4.44, 2.826], [0.0, 7.103, 2.826], [0.004, 1.776, 4.724], [1.538, 4.44, 4.723], [-4.614, 4.434, 4.722], [4.615, 4.436, 4.725], [-3.073, 1.778, 4.725], [-1.539, 4.44, 4.728], [-0.006, 7.104, 4.725], [-6.151, 3.55, 5.363], [3.075, 3.543, 5.346], [-3.078, 3.553, 5.359], [-1.54, 6.214, 5.366], [-1.533, 0.886, 5.35], [0.002, 3.552, 5.352], [1.534, 6.221, 5.345], [1.524, 6.227, 7.23], [3.075, 3.529, 7.233], [-1.527, 0.887, 7.238], [0.001, 3.549, 7.243], [-3.077, 3.563, 7.257], [-6.146, 3.545, 7.263], [-1.542, 6.21, 7.268], [3.063, 5.316, 7.784], [-1.541, 2.666, 7.842], [0.005, 5.322, 7.861], [-7.68, 2.657, 7.884], [-4.606, 2.666, 7.883], [1.535, 2.658, 7.874], [-3.082, 5.335, 7.899], [3.026, 5.302, 9.633], [-1.552, 2.633, 9.747], [0.021, 5.27, 9.77], [-0.029, 0.02, 9.8], [-4.547, 2.694, 9.81], [1.498, 2.671, 9.789], [-3.079, 5.355, 9.849], [-1.591, 0.868, 10.306], [1.563, 6.213, 10.405], [-0.032, 3.517, 10.424], [-1.51, 6.189, 10.442], [3.042, 3.589, 10.455], [-3.036, 3.58, 10.448], [-6.126, 3.558, 10.471], [-0.032, 7.059, 12.046], [3.418, 5.6, 12.245], [-1.516, 3.903, 12.379], [2.375, 2.326, 12.523], [-0.212, 1.35, 13.74], [-2.443, 6.893, 14.312], [1.283, 5.561, 14.438], [-3.912, 2.705, 13.898], [-0.052, 7.89, 14.847], [3.813, 6.491, 14.942], [0.543, 3.317, 15.067], [-3.282, 4.763, 15.134], [-5.508, 4.492, 16.334], [-1.68, 3.168, 16.314], [3.029, 4.269, 15.991], [-0.828, 5.633, 16.025], [1.853, 7.142, 16.979], [5.727, 5.807, 16.975], [0.716, 3.869, 18.157], [-3.133, 5.202, 18.197], [3.354, 5.214, 19.02], [-0.511, 6.56, 19.017], [-1.926, 2.451, 18.991], [-5.762, 3.787, 19.024], [1.857, 7.114, 19.85], [5.704, 5.867, 19.856], [2.589, 3.181, 20.448], [-1.211, 4.487, 20.395]]}, "structure_relaxed_in_r2scan": {"lattice_angstrom": [[6.152, 5.327, 0.0], [-7.689, 2.664, 0.0], [4.174, 2.154, 36.394]], "species": ["Zn", "Zn", "Zn", "Zn", "Y", "Y", "Y", "Y", "Si", "Zn", "Zn", "Zn", "Si", "Si", "Si", "Si", "Si", "Si", "Si", "C", "C", "C", "C", "C", "C", "C", "Si", "Si", "Si", "Si", "Si", "Si", "Si", "C", "C", "C", "C", "C", "C", "C", "Si", "Si", "Si", "Si", "Si", "Si", "Si", "C", "C", "C", "C", "C", "C", "C", "Si", "Si", "Si", "Si", "Si", "Si", "Si", "C", "C", "C", "C", "C", "C", "C", "Si", "Si", "Si", "Si", "Si", "Si", "Si", "C", "C", "C", "C", "C", "C", "C", "Si", "Si", "Si", "Si", "Si", "Si", "Si", "C", "C", "C", "C", "C", "C", "C", "Si", "Si", "Si", "Si", "Si", "Si", "Si", "C", "C", "C", "C", "C", "C", "C", "Si", "Si", "Si", "Si", "Si", "Si", "Si", "C", "C", "C", "C", "C", "C", "C", "Si", "Si", "Si", "Si", "Si", "Si", "Si", "C", "C", "C", "C", "C", "C", "C", "Y", "Y", "Y", "Y", "Zn", "Zn", "Zn", "Zn", "Zn", "Zn", "Zn", "Zn", "Zn", "Zn", "Zn", "Zn", "Y", "Y", "Y", "Y", "Zn", "Zn", "Zn", "Zn", "Zn", "Zn", "Zn", "Zn"], "cartesian_positions_angstrom": [[0.807, 1.653, -15.185], [-1.657, 7.107, -15.149], [2.202, 5.813, -15.04], [-3.052, 2.952, -15.019], [-0.436, 4.394, -14.27], [3.503, 3.021, -14.359], [-5.628, 2.409, -13.032], [-1.515, 1.053, -12.818], [1.14, 2.509, -12.75], [1.954, 4.929, -12.65], [-1.92, 6.221, -12.425], [-2.944, 3.627, -12.393], [1.501, 2.641, -10.421], [0.01, 5.373, -10.453], [-1.498, 7.948, -10.442], [3.017, 5.307, -10.446], [-1.553, 2.76, -10.419], [-3.083, 5.348, -10.333], [-4.521, 2.71, -10.379], [-1.538, 0.903, -9.907], [-6.138, 3.541, -9.771], [0.002, 3.594, -9.787], [3.048, 3.542, -9.78], [1.542, 6.247, -9.751], [-1.53, 6.212, -9.713], [-3.048, 3.597, -9.655], [-1.54, 0.898, -7.93], [-0.004, 3.576, -7.887], [-6.148, 3.549, -7.878], [3.064, 3.552, -7.879], [1.532, 6.227, -7.868], [-1.531, 6.216, -7.841], [-3.067, 3.574, -7.809], [-0.006, 1.784, -7.287], [4.607, 4.454, -7.276], [1.536, 4.448, -7.253], [-3.068, 1.777, -7.26], [-4.623, 4.449, -7.234], [0.001, 7.112, -7.235], [-1.527, 4.451, -7.215], [-0.005, 1.78, -5.368], [1.536, 4.443, -5.355], [-4.62, 4.446, -5.345], [4.61, 4.45, -5.362], [-3.071, 1.774, -5.355], [-1.531, 4.446, -5.336], [0.001, 7.11, -5.346], [-6.158, 3.558, -4.726], [3.076, 3.558, -4.727], [-3.077, 3.553, -4.726], [-1.541, 6.224, -4.724], [-1.536, 0.892, -4.728], [0.003, 3.551, -4.724], [1.539, 6.218, -4.726], [-6.152, 3.552, -2.832], [3.076, 3.552, -2.832], [-3.076, 3.552, -2.832], [-1.538, 6.215, -2.832], [-1.538, 0.888, -2.832], [0.0, 3.552, -2.832], [1.538, 6.215, -2.832], [-4.614, 2.664, -2.209], [-3.076, 5.327, -2.209], [-1.538, 2.664, -2.209], [0.0, 5.327, -2.209], [0.0, 0.0, -2.209], [1.538, 2.664, -2.209], [3.076, 5.327, -2.209], [-4.614, 2.664, -0.315], [-3.076, 5.327, -0.315], [-1.538, 2.664, -0.315], [0.0, 5.327, -0.315], [0.0, 0.0, -0.315], [1.538, 2.664, -0.315], [3.076, 5.327, -0.315], [-6.152, 3.552, 0.315], [3.076, 3.552, 0.315], [-3.076, 3.552, 0.315], [-1.538, 6.215, 0.315], [-1.538, 0.888, 0.315], [0.0, 3.552, 0.315], [1.538, 6.215, 0.315], [-6.152, 3.552, 2.203], [3.076, 3.552, 2.203], [-3.076, 3.552, 2.203], [-1.538, 6.215, 2.203], [-1.538, 0.888, 2.203], [0.0, 3.552, 2.203], [1.538, 6.215, 2.203], [0.0, 1.776, 2.826], [1.538, 4.44, 2.826], [-4.614, 4.44, 2.826], [4.614, 4.44, 2.826], [-3.076, 1.776, 2.826], [-1.538, 4.44, 2.826], [0.0, 7.103, 2.826], [0.007, 1.775, 4.724], [1.542, 4.438, 4.722], [-4.612, 4.433, 4.722], [4.619, 4.435, 4.725], [-3.072, 1.778, 4.726], [-1.535, 4.44, 4.728], [-0.002, 7.103, 4.724], [-6.148, 3.548, 5.358], [3.08, 3.542, 5.342], [-3.073, 3.554, 5.354], [-1.536, 6.212, 5.361], [-1.529, 0.885, 5.345], [0.007, 3.55, 5.348], [1.537, 6.218, 5.341], [1.531, 6.223, 7.226], [3.083, 3.527, 7.228], [-1.519, 0.887, 7.235], [0.008, 3.548, 7.24], [-3.069, 3.56, 7.253], [-6.14, 3.543, 7.257], [-1.535, 6.209, 7.264], [3.072, 5.316, 7.78], [-1.532, 2.665, 7.842], [0.011, 5.322, 7.861], [-7.672, 2.654, 7.881], [-4.6, 2.662, 7.873], [1.546, 2.656, 7.868], [-3.074, 5.333, 7.892], [3.045, 5.296, 9.617], [-1.53, 2.625, 9.743], [0.035, 5.261, 9.766], [-0.025, 0.013, 9.796], [-4.542, 2.687, 9.787], [1.511, 2.671, 9.77], [-3.075, 5.349, 9.832], [-1.578, 0.862, 10.305], [1.575, 6.204, 10.404], [-0.006, 3.509, 10.424], [-1.502, 6.173, 10.451], [3.06, 3.589, 10.451], [-3.035, 3.568, 10.433], [-6.117, 3.558, 10.461], [-0.015, 7.083, 12.01], [3.361, 5.619, 12.199], [-1.538, 3.973, 12.302], [2.322, 2.35, 12.483], [-0.207, 1.357, 13.713], [-2.506, 6.925, 14.345], [1.247, 5.562, 14.457], [-3.908, 2.722, 13.915], [-0.088, 7.853, 14.841], [3.809, 6.48, 14.935], [0.502, 3.327, 15.106], [-3.27, 4.766, 15.174], [-5.545, 4.48, 16.351], [-1.729, 3.147, 16.398], [3.02, 4.244, 15.957], [-0.84, 5.609, 16.029], [1.821, 7.152, 16.989], [5.706, 5.805, 17.018], [0.706, 3.879, 18.183], [-3.166, 5.215, 18.206], [3.332, 5.219, 19.086], [-0.543, 6.564, 19.066], [-1.934, 2.453, 19.004], [-5.756, 3.777, 19.038], [1.846, 7.105, 19.898], [5.697, 5.904, 19.927], [2.568, 3.196, 20.504], [-1.221, 4.506, 20.425]]}}], "notes_on_the_results": {"notes": ["the search could add or remove atoms at the chemical potentials given, as if from a reservoir, and the interface energy includes what that gained; had the two crystals been their only source, with pure elements left over, the same cells would give 1.80 J/m², or less if those elements reacted in turn"]}, "run_times": ["structure search with the learned potential PET-MAD (166 atoms): 1,021 s on 16 vCPUs (AMD EPYC).", "r²SCAN relaxation in our DFT code (166 atoms): 93 s on 16 vCPUs (Intel Xeon).", "r²SCAN single point in our DFT code (166 atoms): 655 s on 16 vCPUs (Intel Xeon)."]}